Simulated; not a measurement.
{"formula": "ScVO4", "space_group": "I4_1/a", "property": "point defect", "of": {"defect": "O vacancy"}, "method": {"name": "DD-RSH-CAM supercell at one k-point, with the atoms held where r²SCAN left them after a search in PBEsol, and corrected for its size", "program": "VASP 6.6.1, with our DFT code for the band gap and the permittivities, and pydefect 0.10.1 for the correction", "known_error": "Seven anion vacancies' levels were 0.2 eV from measured ones on average."}, "notes": ["Charges from +2 to 0 were calculated, in a supercell of 96 atoms whose images lie 9.7 Å apart. There, at one mean-value k-point, away from Γ, VASP relaxed five defect structures with PBEsol, and then, with r²SCAN, the best at each charge that the defect held. A relaxation stops, often at its first step in the second functional, once it is predicted to gain under 4 meV more in the first or 8 meV in the second, and that gain is counted. One that runs out of steps may have up to 50 meV left. The size correction (after Kumagai and Oba) uses a static permittivity of 16 to 25 by axis.", "VASP then ran DD-RSH-CAM on three of the defect's structures and on the perfect cell, with the atoms held. Those are the states that were stable in r²SCAN or might become so, and the hybrid hasn't tested any other charge. The valence-band top is the perfect cell's highest level, moved by r²SCAN's step from its k-point to the true top, and the gap of 4.9 eV is DD-RSH-CAM's by our DFT code. DD-RSH-CAM's share of exact exchange falls from 100% at short range to 18% at long range, which is the inverse of the crystal's electronic permittivity, and is half way between at 0.3 Å. Where a band edge is made of d levels whose shell isn't full, DD-RSH-CAM's gap can be far too wide: by 1 to 3 eV in the monoxides from MnO to NiO (Liu et al., 2020, J. Phys.: Condens. Matter 32, 015502). In our tests it is 0.7 eV too wide in TiO₂, whose shell is empty, and in LiCoO₂, whose cobalt has no moment, it is 6.5 eV where HSE06 gives 4.2.", "The remaining notes are on the crystal's structure and ground state.", "In our tests on thirteen oxides of pentavalent V, the gap in r²SCAN was from 13% narrower than the measured one to 30% wider, and more often wider."], "caution": "Some of these results are doubtful; see the notes after them.", "values": {"host_band_gap_eV": 4.91, "stable_charges": null, "transition_levels": [{"charges": "+2/+1", "above_valence_band_eV": null, "below_conduction_band_eV": null}, {"charges": "+1/0", "above_valence_band_eV": null, "below_conduction_band_eV": null}]}, "structure": {"origin_choice": 2, "cell": {"a": 4.851, "c": 10.621}, "sites": [["Sc", "4a", 0, 0.25, 0.125], ["V", "4b", 0, 0.25, 0.625], ["O", "16f", 0.1617, 0.0111, 0.2928]], "relaxed_in": "r²SCAN", "starting_structure": "a calculated one from the Open Quantum Materials Database"}, "ground_state": {"method": "r²SCAN", "program": "our DFT code", "energy_above_hull_meV_per_atom": 24, "magnetic_order": "none"}, "notes_on_the_results": {"notes": ["The study in r²SCAN has these doubts. A separate search, for the crystal's neutral vacancies, which our DFT code relaxed from a learned potential's guesses, found this defect lower, with a formation energy at the valence-band top of 2.04 eV at a charge of 0. So which charges are stable isn't settled, nor is any level or energy that this undercuts. The hybrid ran only on its structures, so a level beside a charge of +1 and 0 isn't settled here either.", "As the Fermi level rises through the gap, the defect's charge seems to go from +2 to +1, then 0. (+2/+1) isn't settled, and came out 2.39 eV above the valence-band top and 2.52 eV below the conduction-band bottom. (+1/0) isn't settled, and came out 4.58 eV above the valence-band top and 0.33 eV below the conduction-band bottom. No negative state was found to be stable in the gap.", "Counting from the valence-band top, the study from r²SCAN's energies, in HSE06's gap of 4.0 eV, has (+2/+1) at 2.48 eV; (+1/0) at 3.65 eV. That puts (+2/+1) 1.49 eV and (+1/0) 0.33 eV below HSE06's conduction-band bottom. Not all of that study's levels are settled.", "At a charge of +2, its nearest V (at first 1.73 Å away) moves about 0.55 Å outwards. At a charge of +1, with one unpaired electron and 86% of the atoms' spin on one V, its nearest V (at first 1.73 Å away) moves about 0.05 Å outwards. At a charge of 0, its nearest V (at first 1.73 Å away) moves by under 0.05 Å on average.", "At a charge of 0, DD-RSH-CAM leaves a force of 3.0 eV/Å, net of any in the perfect cell, on an atom, so that state might gain up to some tenths of an eV by relaxing.", "No run was made at a negative charge, since the search stops where PBEsol shows no level of the defect's own for more electrons, so such a state isn't ruled out.", "The remaining notes are on the crystal's structure and ground state.", "The crystal lies 24 meV per atom above another structure of this formula, a measured one (COD 4501809) in space group I4_1/amd."]}, "run_times": {"this_property": ["Our DFT code, r²SCAN DFPT permittivity and Born charges with their ground state (12 atoms, 128 k-points, further k-points of its own for the field's response): 7 s on 16 vCPUs (AMD EPYC).", "Our DFT code, RPA@r²SCAN dielectric matrix at one q-point with its ground state (12 atoms, 9 k-points, 1,122 empty bands, 150 eV screening cutoff): 15 s on 16 vCPUs (AMD EPYC).", "Our DFT code, DD-RSH-CAM single point (12 atoms, 75 k-points): 19 s on 16 vCPUs (AMD EPYC).", "Our DFT code, DD-RSH-CAM's screened stand-in single point with band energies (12 atoms, 75 k-points, bands at 1 k-point): 40 s on 16 vCPUs (AMD EPYC).", "Our DFT code, r²SCAN single point (12 atoms, 75 k-points): 4 s on 4 vCPUs (AMD EPYC).", "Our DFT code, HSE06 single point with band energies (12 atoms, 75 k-points, bands at 1 k-point): 24 s on 16 vCPUs (AMD EPYC).", "Our DFT code, r²SCAN single point with band energies (12 atoms, 147 k-points, bands at 4 k-points): 6 s on 4 vCPUs (AMD EPYC).", "Our DFT code, r²SCAN DFPT Γ-point phonons, permittivity and Born charges with their ground state (12 atoms, 128 k-points, further k-points of its own for the field's response): 15 s on 16 vCPUs (AMD EPYC).", "pydefect, finite-size charge corrections, 8 runs: 2 to 3 s each on 4 vCPUs, summing to 22 s.", "Its runs, timed or not, include those on the perfect crystal, and the semilocal search for the defect's structures."]}}